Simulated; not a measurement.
{"formula": "CsRh(SeO4)2", "space_group": "P-3", "property": "Bader charges", "method": {"name": "r²SCAN, with Bader's analysis of the density", "program": "our DFT code", "known_error": "In our tests on over 100 crystals, our DFT code's and VASP's mean charges of an element differed by 0.01 e in the median, and by about 0.3 e at most, in perchlorates, where our DFT code's match a calculation with all the electrons."}, "notes": ["Sites are numbered by element in the order of the structure's list, and are given only where an element's atoms differ by 0.05 e or more.", "A Bader charge is not an oxidation state: in a salt it's usually smaller, and in an alloy it also counts how the atoms share the space.", "Our own script averages the atoms' charges, and gives any maximum of the density on a bond between two like atoms of a non-metal or metalloid to those atoms.", "The remaining notes are on the crystal's structure and ground state.", "In our tests on compounds of Rh, Ir, Pd, Pt or Au with oxygen or a halogen, the gap in r²SCAN was typically 30 to 50% narrower than HSE06's, which may itself be too wide."], "values": {"mean_charges_e": {"Cs": 0.92, "Rh": 1.55, "Se": 2.91, "O": -1.04}, "charges_of_unlike_sites_e": {"O1": -1.11, "O2": -1.01}, "mean_basin_volumes_Å3": {"Cs": 36.8, "Rh": 11.6, "Se": 8.6, "O": 15.3}}, "structure": {"cell": {"a": 4.953, "c": 9.198}, "sites": [["Cs", "1a", 0, 0, 0], ["Rh", "1b", 0, 0, 0.5], ["Se", "2d", "1/3", "2/3", 0.3132], ["O", "2d", "1/3", "2/3", 0.1369], ["O", "6g", 0.0206, 0.3353, 0.3674]], "relaxed_in": "r²SCAN", "starting_structure": "a calculated one, made by putting other elements into a structure from the Materials Project or the Crystallography Open Database and relaxing it with the learned potential PET-OMat"}, "ground_state": {"method": "r²SCAN", "program": "our DFT code", "energy_above_hull_meV_per_atom": 0, "magnetic_order": "none"}, "notes_on_the_results": {"notes": ["The basins leave out 4% of the cell, where the density is under 0.001 electrons per bohr³."]}, "run_times": {"this_property": ["Our DFT code, r²SCAN single point with Bader charges (12 atoms, 243 k-points): 21 s on 4 vCPUs (Intel Xeon)."]}}